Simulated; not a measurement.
{"formula": "YMn2Si2", "space_group": "I4/mmm", "property": "relaxed structure and formation energy", "method": {"name": "r²SCAN", "program": "dft", "known_error": "On magnetic metals in our tests, it missed measured formation enthalpies by 0.08 eV per atom and volumes by 2% on average."}, "notes": ["A learned potential took the relaxation's first steps, and DFT finished it. No distortion of lower symmetry was looked for, except any that an order of spins or orbitals brings, so the crystal may be unstable against one.", "The hull is built from a list of measured and predicted phases of these elements, in the same method. Most of those were relaxed by a learned potential and then loosely by DFT, which in a few left the potential's cell as it was.", "In our tests the cohesive energies of 22 transition metals missed by 0.4 eV per atom on average, and a compound carries its elements' errors in proportion.", "The states at the Fermi level are averaged over about 0.1 eV.", "Our list of phases has no other structure of this formula, so none was compared.", "r²SCAN can give a metal moments that are too large, or that the real one lacks, and can choose the wrong order."], "structure": {"cell": {"a": 3.882, "c": 10.485}, "sites": [["Y", "2a", 0, 0, 0], ["Mn", "4d", 0, 0.5, 0.25], ["Si", "4e", 0, 0, 0.3821]], "relaxed_in": "r²SCAN", "before_relaxation": {"source": "a calculated one from the Materials Project", "space_group": "I4/mmm", "cell": {"a": 3.88, "c": 10.501}, "sites": [["Y", "2a", 0, 0, 0], ["Mn", "4d", 0, 0.5, 0.25], ["Si", "4e", 0, 0, 0.3823]]}}, "values": {"formation_energy_eV_per_atom": -0.631, "energy_above_hull_meV_per_atom": 0, "cohesive_energy_eV_per_atom": 4.61, "band_gap_eV": 0.0, "states_at_fermi_level_per_eV_per_atom": 0.38, "unenhanced_sommerfeld_coefficient_mJ_per_K2_per_mol_of_atoms": 0.89, "density_g_per_cm3": 5.36, "volume_Å3_per_atom": 15.8, "magnetic_order": "antiferromagnetic", "kind_of_order_is_decided_in_this_method": true, "net_moment_μB_per_formula_unit": 0.0, "dimensions_of_bonding": 3, "is_polar": false, "nearest_neighbours_Å": {"Mn–Si": 2.38, "Y–Si": 3.01}, "neighbours": {"Y": "8 Si at 3.01 Å and 8 Mn at 3.26 Å", "Mn": "4 Si at 2.38 Å, 4 Mn at 2.75 Å and 4 Y at 3.26 Å", "Si": "4 Mn at 2.38 Å, 1 Si at 2.47 Å and 4 Y at 3.01 Å"}, "shortest_distances_of_other_pairs_Å": {"Y–Y": 3.88}, "lowest_mixture_of_other_formulas": [{"formula": "Mn5Si3", "space_group": "P6_3/mcm", "share_of_atoms": 0.533, "formation_energy_eV_per_atom": -0.378, "structure_is_from": "the Materials Project"}, {"formula": "Y2MnSi2", "space_group": "C2/m", "share_of_atoms": 0.333, "formation_energy_eV_per_atom": -0.781, "structure_is_from": "Alexandria"}, {"formula": "YSi", "space_group": "Cmcm", "share_of_atoms": 0.133, "formation_energy_eV_per_atom": -0.9, "structure_is_from": "the Materials Project"}], "energy_above_that_mixture_meV_per_atom": -49}, "measured": ["Measured at an unlisted temperature: a = 3.924 Å and c = 10.457 Å (Rossi et al., Journal of the Less-Common Metals 59, 79, 1978; COD 1539059). The relaxed volume is 1.9% smaller. Only the cell is compared, since that entry's coordinates are uncertain.", "The measured magnetic order is antiferromagnetic, with ferromagnetic layers coupled antiferromagnetically (quoted by Felner et al., arXiv:1311.1984, 2013).", "The measured Néel temperature is 510 K (quoted by Felner et al., arXiv:1311.1984, 2013).", "A real order can be non-collinear, or repeat over a longer distance than any of the few arrangements that are calculated.", "Measured: density 5.18 g/cm³ (ThCr2Si2 type, powder, 293 K, from lattice constants, neutron diffraction)."], "notes_on_the_results": {"notes": ["The formation energy is relative to hcp Y (ferromagnetic in r²SCAN, unlike the real metal; the moments lower it by about 40 meV per atom), antiferromagnetic δ-Mn (lower in r²SCAN than its usual form) and diamond Si.", "The relaxed crystal is itself among the listed phases, one from the Materials Project, and the Materials Project or the COD lists a sample in its space group."]}, "run_times": {"relaxation_and_ground_state": ["r²SCAN single point, 16 runs: from 2 s (5 atoms, 576 k-points, light settings) to 64 s (5 atoms, 1,125 k-points, spin-polarised) on 4 vCPUs, summing to 6.3 min.", "r²SCAN single point, 5 runs (spin-polarised): from 5 s (10 atoms, 588 k-points) to 18 s (20 atoms, 144 k-points, light settings) on 16 vCPUs, summing to 65 s.", "r²SCAN relaxation, 3 runs (5 atoms, spin-polarised, 6 steps): from 29 s to 2.9 min (both of those: 512 k-points) on 4 vCPUs, summing to 5.1 min.", "r²SCAN relaxation (10 atoms, 240 k-points, spin-polarised, 8 steps): 93 s on 16 vCPUs (AMD EPYC).", "r²SCAN single point with band energies (10 atoms, 588 k-points, bands at 149 k-points, spin-polarised): 11 s on 16 vCPUs (AMD EPYC).", "Together these used 91 vCPU-minutes."]}}